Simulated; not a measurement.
{"material": "ZrO2 with Y on 12.5% of the cation sites, Si on 6.25% of the cation sites and compensating vacancies on 3.12% of the O sites, stress-free", "series": ["Fluorite oxides with 4 Y on cation sites, 2 Si on cation sites and 2 anion vacancies, in a cell of 32 formula units, stress-free: the host changes", "ZrO2 with 4 X on cation sites, 2 Si on cation sites and 2 anion vacancies, in a cell of 32 formula units, stress-free: the element X changes", "ZrO2 with 2n Y on cation sites, n Si on cation sites and n anion vacancies, in a cell of 32 formula units, stress-free: the number n changes", "ZrO2 with 4 Y on cation sites, 2 X on cation sites and 2 anion vacancies, in a cell of 32 formula units, stress-free: the element X changes"], "method": "Plane-wave PAW DFT in our DFT code, with static nuclei, in a neutral periodic cell of 32 formula units, Zr26Y4Si2O62. Structures were searched with the learned potential PET-MAD, which also proposed the steps, and relaxed on r²SCAN+rVV10's forces at the k-point (¼, ¼, ¼). Values in r²SCAN, PBEsol and LDA are each relaxed again in that functional, on its own lattice, and HSE06's are single points on the r²SCAN+rVV10 structures. Energies, gaps and charges are taken on four k-points that include Γ, after a search for lower electronic states, which also tries spin in the main method, and in the others if the gap is narrow. A gap is between the last filled and the first empty level there, a defect's included. The smooth cutoff is centred at 570 eV, or 510 eV in HSE06. The cell's edges are free and its angles held, but for the monoclinic phase's own. The polar phase's long axis is a, its polar and spacer layers alternate along b, and its polar axis is c. Space groups are those of the pure oxides. Each phase was tested for a plateau by relaxing its atoms further, towards 0.001 eV/Å, and then its cell if they moved, and any fall of over 0.5 meV per formula unit was kept. The cations are in one fixed quasi-random arrangement. Coordinations are Hoppe's effective ones, with their weighted bond lengths. PET-MAD tried each compensating vacancy or guest anion on each site in turn, separately in each stress-free phase. With several such vacancies that reaches only a few of their arrangements, so a phase's lowest one may lie several to tens of meV per formula unit under the one that is given. The search for the tetragonal phase leans against forms in which Hf and Zr lose their eighth bond, and of two searches for a sevenfold phase, one that keeps it whole is preferred to one that half collapses. Two cells' levels are lined up by the mean electrostatic potential at their O atoms. There is no vibrational, surface or interface energy.", "known_errors": ["The checks against measurements give mean differences, for r²SCAN+rVV10 unless another method is named. Our marks were set beforehand. A value's is in brackets, and changes between compositions or stresses have to be within 50% of their size, with 80% going the right way.", "The polar phase's lattice constants, against measured ones of HfO2 with Ce, Y or Zr and of ZrO2: 0.6% off on 16 values (mark 1%). This met our marks.", "The HSE06 gap, against a film of Hf0.5Zr0.5O2: 6% too high on 1 value (mark 10%). This met our marks.", "The tetragonal phase's energy over the monoclinic's at 0 K, against the heats of that change in hot HfO2 and ZrO2: 28% too high on 2 values (mark 30%); the change is 98% off. This missed our marks.", "Whether the dopants with which one lab found a high remanent polarisation (Y, La, Sr, Ba, Nd, Sm and Er) favour polar over monoclinic HfO2, at 6.25%, more than those with a low one (Al, Ga, In, Mg, Co and Ni): 42 of 42 pairs go the right way. This met our marks. The order within either group wasn't tested.", "Which way HfO2's phases move with more Y, Sr, Ba, Mg or Ce, against experiment: 5 of 6 go the right way. This met our marks. The wrong one is Mg's.", "Other dopants weren't checked, nor the effects of vacancies or strain.", "VASP's r²SCAN+rVV10 differs by 6% on 23 energies (of 36 meV per formula unit on average).", "In undoped crystals, on 33 energies (of 47 meV per formula unit on average), the differences from the RPA are 6% for r²SCAN+rVV10, 33% for r²SCAN, 13% for PBEsol, 35% for LDA and 50% for HSE06.", "A doped cell's stress-free phases are searched twice, the second time harder. So a lower form may remain.", "Another quasi-random arrangement of the dopants changed 84 energies between phases by 24% on average, and 28 meV per formula unit at most."], "doubts": ["Some of these results are doubtful; see the notes after them."], "energy_over_the_polar_phase_meV_per_formula_unit": {"monoclinic (P2₁/c)": {"r²SCAN+rVV10": -0.3, "r²SCAN": -19.9, "PBEsol": -15.3, "LDA": 4.1, "HSE06": -32.5, "methods_agree_on_the_sign": "no"}, "antipolar orthorhombic (Pbca)": {"r²SCAN": 8.0, "methods_agree_on_the_sign": "yes"}, "tetragonal (P4₂/nmc)": {"r²SCAN+rVV10": -76.8, "r²SCAN": -74.0, "PBEsol": -70.2, "LDA": -84.8, "HSE06": -72.0, "methods_agree_on_the_sign": "yes"}}, "lowest_of_these": {"r²SCAN+rVV10": "tetragonal", "r²SCAN": "tetragonal", "PBEsol": "tetragonal", "LDA": "tetragonal", "HSE06": "tetragonal"}, "r²SCAN+rVV10_over_the_polar_phase_in_two_other_quasi_random_arrangements_searched_once_meV_per_formula_unit": ["no polar phase was found", "no polar phase was found"], "changes": {"from": "ZrO2, stress-free", "the monoclinic (P2₁/c) phase's energy over the polar phase's, in meV per formula unit": {"r²SCAN+rVV10": 33.9, "r²SCAN": 30.5, "PBEsol": 37.4, "LDA": 43.6, "HSE06": 30.2, "methods_agree_on_the_sign": "yes"}, "the antipolar orthorhombic (Pbca) phase's energy over the polar phase's, in meV per formula unit": {"methods_agree_on_the_sign": "yes"}, "the tetragonal (P4₂/nmc) phase's energy over the polar phase's, in meV per formula unit": {"r²SCAN+rVV10": -103.6, "r²SCAN": -104.4, "PBEsol": -96.2, "LDA": -94.9, "HSE06": -103.7, "methods_agree_on_the_sign": "yes"}, "the polar phase's gap, in eV": {"r²SCAN+rVV10": -0.16, "r²SCAN": -0.16, "PBEsol": -0.13, "LDA": -0.13, "HSE06": -0.18, "methods_agree_on_the_sign": "yes"}, "the polar phase's last filled and first empty levels, in eV": {"HSE06": [0.05, -0.12]}}, "phases": {"polar orthorhombic (Pca2₁)": {"search": "PET-MAD relaxed 387 starts, of which 26 kept this phase, and r²SCAN+rVV10 refined 6.", "r²SCAN+rVV10": {"a_b_c_A": [5.251, 5.095, 5.115], "volume_per_cation_site_A3": 34.21, "by_element": {"Y": {"bond_A": 2.287, "bader_charge_e": 2.26}, "Zr": {"coordination": 6.3, "bond_A": 2.132, "bader_charge_e": 2.68}, "Si": {"coordination": 4.3, "bond_A": 1.708, "bader_charge_e": 3.29}, "O": {"coordination": 3.0, "bond_A": 2.084, "bader_charge_e": -1.38}}, "mean_anion_shifts_from_fluorite_A": {"tetragonal_along_a": 0.304, "polar_along_c": 0.23, "antipolar_along_c": 0.22}, "rms_shift_from_the_pure_phase_A": 0.26}, "r²SCAN": {"a_b_c_A": [5.269, 5.106, 5.129]}, "PBEsol": {"a_b_c_A": [5.237, 5.084, 5.104]}, "LDA": {"a_b_c_A": [5.182, 5.049, 5.065]}, "gap_eV": {"r²SCAN+rVV10": 4.24, "r²SCAN": 4.24, "PBEsol": 3.74, "LDA": 3.77, "HSE06": 5.34}, "lowest_sites_found": [{"what": "anion vacancy", "bonded_sites": ["Si", "Zr", "Zr"], "nearest_dopant_A": 2.2, "nearest_vacancy_A": 3.0}, {"what": "anion vacancy", "bonded_sites": ["Si", "Si", "Zr"], "nearest_dopant_A": 2.0, "nearest_vacancy_A": 3.0}]}, "monoclinic (P2₁/c)": {"search": "PET-MAD relaxed 259 starts, of which 169 kept this phase, and r²SCAN+rVV10 refined 18.", "r²SCAN+rVV10": {"a_b_c_A": [5.379, 5.191, 5.166], "angles_deg": [90.0, 90.0, 98.8], "volume_per_cation_site_A3": 35.63, "by_element": {"Y": {"coordination": 6.3, "bond_A": 2.258, "bader_charge_e": 2.25}, "Zr": {"coordination": 6.2, "bond_A": 2.122, "bader_charge_e": 2.67}, "Si": {"coordination": 4.0, "bond_A": 1.664, "bader_charge_e": 3.3}, "O": {"coordination": 3.0, "bond_A": 2.075, "bader_charge_e": -1.37}}}, "r²SCAN": {"a_b_c_A": [5.398, 5.211, 5.191], "angles_deg": [90.0, 90.0, 99.3]}, "PBEsol": {"a_b_c_A": [5.358, 5.186, 5.182], "angles_deg": [90.0, 90.0, 99.8]}, "LDA": {"a_b_c_A": [5.311, 5.142, 5.134], "angles_deg": [90.0, 90.0, 99.6]}, "gap_eV": {"r²SCAN+rVV10": 4.32, "r²SCAN": 4.31, "PBEsol": 3.79, "LDA": 3.8, "HSE06": 5.41}, "last_filled_and_first_empty_levels'_shifts_from_the_polar_phase_eV": {"HSE06": [-0.03, 0.04]}, "lowest_sites_found": [{"what": "anion vacancy", "bonded_sites": ["Si", "Zr", "Zr"], "nearest_dopant_A": 2.1, "nearest_vacancy_A": 5.4}, {"what": "anion vacancy", "bonded_sites": ["Si", "Zr", "Zr", "Zr"], "nearest_dopant_A": 2.2, "nearest_vacancy_A": 5.4}]}, "antipolar orthorhombic (Pbca)": {"search": "PET-MAD relaxed 299 starts, of which 198 kept this phase, and r²SCAN+rVV10 refined 5.", "r²SCAN+rVV10": {"a_b_c_A": [5.251, 5.074, 5.123], "volume_per_cation_site_A3": 34.13, "by_element": {"Y": {"coordination": 6.9, "bond_A": 2.306, "bader_charge_e": 2.26}, "Zr": {"coordination": 6.4, "bond_A": 2.134, "bader_charge_e": 2.68}, "Si": {"coordination": 4.4, "bond_A": 1.695, "bader_charge_e": 3.3}, "O": {"coordination": 3.0, "bond_A": 2.09, "bader_charge_e": -1.38}}}, "r²SCAN": {"a_b_c_A": [5.265, 5.091, 5.137]}, "PBEsol": {"a_b_c_A": [5.239, 5.066, 5.112]}, "LDA": {"a_b_c_A": [5.19, 5.027, 5.07]}, "gap_eV": {"r²SCAN+rVV10": 4.16, "r²SCAN": 4.18, "PBEsol": 3.65, "LDA": 3.62, "HSE06": 5.28}, "last_filled_and_first_empty_levels'_shifts_from_the_polar_phase_eV": {"HSE06": [-0.08, -0.15]}, "lowest_sites_found": [{"what": "anion vacancy", "bonded_sites": ["Zr", "Zr", "Zr"], "nearest_dopant_A": 3.7, "nearest_vacancy_A": 2.9}, {"what": "anion vacancy", "bonded_sites": ["Y", "Zr", "Zr", "Zr"], "nearest_dopant_A": 2.2, "nearest_vacancy_A": 2.9}]}, "tetragonal (P4₂/nmc)": {"search": "PET-MAD relaxed 195 starts, of which 194 kept this phase, and r²SCAN+rVV10 refined 18.", "r²SCAN+rVV10": {"a_b_c_A": [5.148, 5.142, 5.109], "volume_per_cation_site_A3": 33.81, "by_element": {"Y": {"coordination": 7.3, "bond_A": 2.305, "bader_charge_e": 2.26}, "Zr": {"coordination": 6.7, "bond_A": 2.152, "bader_charge_e": 2.69}, "Si": {"coordination": 4.0, "bond_A": 1.647, "bader_charge_e": 3.31}, "O": {"coordination": 3.2, "bond_A": 2.104, "bader_charge_e": -1.38}}, "rms_shift_from_the_pure_phase_A": 0.31, "share_of_Hf_and_Zr_with_eight_bonds_of_those_that_vacancies_allow": 0.72}, "r²SCAN": {"a_b_c_A": [5.153, 5.161, 5.147]}, "PBEsol": {"a_b_c_A": [5.132, 5.131, 5.097]}, "LDA": {"a_b_c_A": [5.089, 5.086, 5.055]}, "gap_eV": {"r²SCAN+rVV10": 4.4, "r²SCAN": 4.44, "PBEsol": 3.91, "LDA": 3.92, "HSE06": 5.54}, "last_filled_and_first_empty_levels'_shifts_from_the_polar_phase_eV": {"HSE06": [-0.12, 0.07]}, "lowest_sites_found": [{"what": "anion vacancy", "bonded_sites": ["Si", "Zr", "Zr", "Zr"], "nearest_dopant_A": 2.1, "nearest_vacancy_A": 5.7}, {"what": "anion vacancy", "bonded_sites": ["Zr", "Zr", "Zr", "Zr"], "nearest_dopant_A": 4.3, "nearest_vacancy_A": 5.7}]}, "non-polar orthorhombic (Pbcn)": {"search": "PET-MAD relaxed 387 starts, of which 0 kept this phase, and r²SCAN+rVV10 refined 2.", "not_found": "In r²SCAN+rVV10 it relaxed to a structure nearer to the tetragonal phase. It ended 0.29 Å rms from the pure tetragonal phase, with 3 atoms over 0.7 Å from its sites, and 17% of the way to the antipolar phase. That end lies at -8.6 meV per formula unit from the polar phase."}}, "r²SCAN+rVV10_structure_of_the_polar_phase": {"cell_A": [[10.502, 0.0, 0.0], [0.0, 10.19, 0.0], [0.0, 0.0, 10.23]], "fractional_positions": {"Y": "0.0127 0.0050 0.0016; 0.5038 0.4932 0.4997; 0.4892 0.7432 0.7511; 0.7391 0.5020 0.2489", "Zr": "0.0135 0.0051 0.5001; 0.0026 0.2456 0.2492; 0.9925 0.2396 0.7408; 0.0021 0.5071 0.9953; 0.9957 0.5155 0.5102; 0.9818 0.7454 0.2562; 0.9814 0.7487 0.7537; 0.2350 0.0011 0.2568; 0.2364 0.0029 0.7558; 0.2612 0.2439 0.9984; 0.2756 0.2204 0.5051; 0.2355 0.5108 0.7446; 0.2661 0.7379 0.9964; 0.2630 0.7382 0.5020; 0.5212 0.0086 0.0042; 0.5156 0.0013 0.4940; 0.4877 0.2419 0.7552; 0.5139 0.5038 0.9995; 0.4840 0.7359 0.2476; 0.7387 0.0128 0.2445; 0.7325 0.0109 0.7428; 0.7790 0.2421 0.9962; 0.7689 0.2450 0.4973; 0.7357 0.5052 0.7511; 0.7603 0.7406 0.9984; 0.7524 0.7441 0.5002", "Si": "0.2285 0.5520 0.2429; 0.4942 0.2502 0.2602", "O": "0.1487 0.1442 0.1315; 0.1213 0.1464 0.3829; 0.1403 0.1336 0.6264; 0.1237 0.1527 0.8735; 0.1762 0.4011 0.2192; 0.0901 0.3945 0.6460; 0.1740 0.4057 0.9286; 0.1380 0.6420 0.1365; 0.1132 0.6114 0.3700; 0.1255 0.6433 0.6248; 0.1126 0.6385 0.8755; 0.0687 0.9080 0.1910; 0.1712 0.8955 0.4239; 0.0636 0.9107 0.6781; 0.1798 0.8959 0.9184; 0.4032 0.1639 0.1548; 0.3554 0.0734 0.3979; 0.3881 0.1102 0.6345; 0.3653 0.1003 0.8928; 0.4101 0.3206 0.3806; 0.3342 0.3526 0.6496; 0.4216 0.3433 0.9226; 0.3668 0.5848 0.1313; 0.3387 0.6002 0.3582; 0.3688 0.6064 0.6231; 0.3639 0.6001 0.8786; 0.3177 0.8428 0.1761; 0.4329 0.8262 0.4294; 0.3134 0.8494 0.6674; 0.4290 0.8396 0.9440; 0.6579 0.1261 0.1034; 0.5947 0.1514 0.3446; 0.6374 0.1472 0.6098; 0.6155 0.1414 0.8661; 0.5603 0.3729 0.1787; 0.6795 0.3953 0.4248; 0.5793 0.3983 0.6896; 0.6803 0.4027 0.9368; 0.6208 0.6377 0.1225; 0.6099 0.6473 0.3737; 0.6390 0.6332 0.6251; 0.6209 0.6318 0.8794; 0.5652 0.9077 0.1794; 0.6822 0.9190 0.4222; 0.5720 0.9174 0.6653; 0.6729 0.9040 0.9172; 0.8921 0.1238 0.1325; 0.8694 0.1171 0.3718; 0.8877 0.1093 0.6228; 0.8651 0.1148 0.8681; 0.8871 0.3713 0.1352; 0.9432 0.3564 0.4044; 0.8381 0.3564 0.6504; 0.9297 0.3554 0.8910; 0.8910 0.6233 0.1229; 0.8610 0.6167 0.3834; 0.8805 0.6139 0.6328; 0.8641 0.6024 0.8795; 0.8180 0.8493 0.1710; 0.9250 0.8454 0.4280; 0.8149 0.8455 0.6734; 0.9190 0.8358 0.9201"}}, "notes_on_the_results": {"doubts": ["The cell that is listed as the monoclinic phase is strongly distorted, and lies 32% of the way to the tetragonal phase.", "Of the Hf and Zr that could have eight bonds in the tetragonal cell, fewer keep them in r²SCAN (46%) than in r²SCAN+rVV10 (72%). So that cell has distorted there, and part of the difference between the functionals is one of structure."]}, "run_times": ["one phase's search with PET-MAD, and its r²SCAN+rVV10 relaxations in our DFT code, 20 runs (94 atoms): 713 to 5,114 s each on 8 vCPUs (AMD EPYC, Intel Xeon).", "tighter r²SCAN+rVV10 relaxations of the phases in our DFT code, 10 runs (94 atoms): 48 to 207 s each on 8 vCPUs (AMD EPYC, Intel Xeon).", "r²SCAN+rVV10 single points in our DFT code, with a search for lower electronic states and Bader charges (94 atoms): 3,043 s on 8 vCPUs (Intel Xeon).", "the phases, bands and saddle relaxed again in r²SCAN, in our DFT code, with steps from PET-MAD (94 atoms): 445 s on 8 vCPUs (AMD EPYC).", "tighter r²SCAN relaxations of the phases in our DFT code (94 atoms): 395 s on 8 vCPUs (AMD EPYC).", "r²SCAN single points in our DFT code, with a search for lower electronic states (94 atoms): 846 s on 8 vCPUs (Intel Xeon).", "the phases, bands and saddle relaxed again in PBEsol, in our DFT code, with steps from PET-MAD (94 atoms): 2,744 s on 8 vCPUs (Intel Xeon).", "tighter PBEsol relaxations of the phases in our DFT code (94 atoms): 455 s on 8 vCPUs (Intel Xeon).", "PBEsol single points in our DFT code, with a search for lower electronic states (94 atoms): 208 s on 8 vCPUs (Intel Xeon).", "the phases, bands and saddle relaxed again in LDA, in our DFT code, with steps from PET-MAD (94 atoms): 831 s on 8 vCPUs (AMD EPYC).", "tighter LDA relaxations of the phases in our DFT code (94 atoms): 128 s on 8 vCPUs (AMD EPYC).", "LDA single points in our DFT code, with a search for lower electronic states (94 atoms): 143 s on 8 vCPUs (Intel Xeon).", "HSE06 single points in our DFT code, with a search for lower electronic states (94 atoms): 5,205 s on 16 vCPUs (Intel Xeon)."]}